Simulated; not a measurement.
{"fragment": "CH3CH(CH)NC(CH3)NCH(CH2)CH3", "formula": "C8H14N2", "face": "Co(0001)", "about": "Part of a network of reactions for the thermal atomic layer deposition of Co on itself. The slab was cut from the crystal at rev-vdW-DF2's lattice (a = 2.478, c = 4.003 Å), and is 6.0 Å thick, with its lowest 50% of atoms held. It's a magnet in rev-vdW-DF2, with up to 1.7 μB on an atom, and the learned potentials that proposed its structures take no spin. In rev-vdW-DF2's tests of this slab with Cl, CO and an adatom, a finer k-mesh than the energies' moved an energy of adsorption by up to 0.02 eV (1.2%), a wider cell (where the site was the same) by 0.01 eV (0.7%), and more held layers by 0.02 eV (0.9%), where the percentages are of those energies' mean size. r²SCAN+rVV10 makes the clean slab a stronger magnet than rev-vdW-DF2 does (1.80 μB an atom against 1.67), and can stand apart on it: counted from CH₄ and H₂, it puts a C atom 0.67 eV higher, against at most 0.13 on the pure metals without spin.", "method": "Plane-wave PAW DFT. rev-vdW-DF2 made the structures and vibrations, from starts that learned potentials proposed, and r²SCAN+rVV10, optB88-vdW and RPBE are single points on those structures. optB88-vdW is close kin to rev-vdW-DF2, so their agreement shows little, and RPBE has no dispersion, so it binds large fragments too weakly. A star marks what is adsorbed. Each fragment is alone in its cell on a clean face, where a film that grows is crowded and rough. Energies are electronic, with no zero-point energy unless they say so. The slab is Co100, with its lowest 50 atoms held, in a cell of 1.33 nm² by 25 Å, with a dipole correction. Its k-mesh is 2×2 shifted for structures and 2×2 shifted for energies, which are extrapolated from a Gaussian smearing of 0.2 eV. Each energy had a search for lower electronic states. rev-vdW-DF2's also tested for a magnet, and the other methods have spin only where it found one. Free molecules and solids were relaxed in rev-vdW-DF2 too, in cells and meshes of their own, and each method has one cutoff for them and the slab. Atoms count as bonded within 1.22 times the sum of their covalent radii plus 0.1 Å, and hollows of different stacking aren't told apart. Wavenumbers are with the slab held still, so by the reduced mass the stretch of a bond to one of its atoms is too low, by up to about half where that atom is much the lighter.", "search": "The learned potential PET-MAD relaxed 112 starts, which were made by docking it at random sites. It then tried 96 changes to the lowest. Another learned potential relaxed 144 more starts. DFT relaxed 4 of the proposed structures.", "known_errors": ["Against 9 binding energies of H, O and small molecules on Ru, Rh and Ir, derived from measurements, the mean absolute error was 0.33 eV (29% of the mean size) in rev-vdW-DF2, 0.49 (43%) in r²SCAN+rVV10, 0.33 (29%) in optB88-vdW and 0.29 (25%) in RPBE. In rev-vdW-DF2, all of them were too strong. RPBE's error is mostly that of NH₃ and two alkanes, which it binds too weakly or not at all. In rev-vdW-DF2, 7 differences between them of over 0.2 eV (0.61 on average) were 25% off, and 100% had the right sign. So rev-vdW-DF2 missed our pass mark (0.2 eV and 25%, with differences under 50% off and 85% right in sign). Trends between faces are barely tested. No measured case had a halogen, a precursor or a large ligand, or was on Mo or a compound.", "A random 75 early fragments were searched again, about three times as hard and from another seed. In rev-vdW-DF2 that found a state over 0.1 eV lower (3% of a mean formation energy) in 6 of them, by at most 0.8 eV. The larger ones among them had had about 50 to 65 starts on PET-MAD, where later ones have 112."], "first_starts_that_became_something_else_on_PET-MAD": {"CH3CH(CH2)NC(CH3)NC(CH)CH3* + H*": 14, "CH3CH(CH)NC(CH3)N* + CH3CHCH2*": 5, "cyclo[C(CH3)N(CH(CH)(CH3))CH2CH(CH3)N]*": 4, "cyclo[C(CH3)N(CH(CH2)(CH3))CHCH(CH3)N]*": 4, "others": 21}, "formation_energy_eV": {"reaction": "8 CH4(g) + 2 NH3(g) → CH3CH(CH)NC(CH3)NCH(CH2)CH3* + 12 H2(g)", "rev-vdW-DF2": 6.7, "r²SCAN+rVV10": 7.63, "optB88-vdW": 6.75, "RPBE": 10.85, "range": "4.15 eV, 52% of their mean size (0.93 eV without RPBE)", "signs": "agree"}, "in_rev-vdW-DF2": {"bonded": "C to 3 Co (×2); N to 1 Co; N to 2 Co; H to 1 Co", "bonds_to_the_slab_Å": {"C1–Co(s)": [1.91, 2.0, 2.05], "N9–Co(s)": [1.96], "N15–Co(s)": [2.02, 2.26], "C18–Co(s)": [2.1, 2.12, 2.34], "H20–Co(s)": [1.8]}, "own_bonds_Å": {"C1–C3": 1.52, "C3–C5": 1.53, "C3–N9": 1.49, "N9–C10": 1.35, "C10–C11": 1.51, "C10–N15": 1.36, "N15–C16": 1.49, "C16–C18": 1.54, "C18–H20": 1.15, "C16–C21": 1.53}, "bader_charge_e": -1.28, "bader_charges_e": {"C1": -0.49, "C3": 0.34, "C5": 0.02, "N9": -1.08, "C10": 0.87, "C11": 0.02, "N15": -1.08, "C16": 0.33, "C18": -0.36, "C21": 0.02}, "work_function_eV": {"clean": 5.22, "with_it": 3.93}, "d_band_centre_of_the_bonded_atoms_when_clean_eV": -1.39, "moment_of_the_cell_μB": {"clean": 165.6, "with_it": 164.02}, "largest_move_of_a_slab_atom_Å": 0.1, "wavenumbers_cm-1": "62 95 103 115 162 178 195 207 223 226 234 252 292 333 355 399 426 448 478 497 503 531 546 615 647 657 805 815 878 907 947 962 985 995 1016 1033 1045 1080 1089 1121 1175 1201 1241 1259 1285 1289 1320 1340 1343 1351 1361 1370 1422 1426 1431 1436 1445 1449 2429 2578 2821 2927 2930 2932 2943 2952 3001 3002 3012 3012 3017 3080", "poses_and_their_eV_above_it_on_the_structures_mesh": [["C to 3 Co (×2); N to 1 Co; N to 2 Co; H to 1 Co", 0.0], ["C to 3 Co; N to 1 Co; N to 2 Co; C to 2 Co", 0.02], ["C to 3 Co; N to 2 Co (×2); C to 1 Co; C to 2 Co", 0.28], ["C to 3 Co; N to 2 Co (×2); C to 1 Co; C to 2 Co", 0.31]], "structure_Å": "C1 0.00 0.00 1.39; H2 -0.94 0.37 1.91; C3 1.07 -0.18 2.46; H4 1.09 0.74 3.07; C5 0.79 -1.38 3.39; H6 -0.19 -1.26 3.87; H7 0.78 -2.31 2.80; H8 1.57 -1.45 4.16; N9 2.38 -0.38 1.78; C10 3.50 0.14 2.33; C11 3.38 1.07 3.51; H12 4.34 1.51 3.79; H13 2.98 0.55 4.39; H14 2.70 1.90 3.26; N15 4.69 -0.21 1.78; C16 5.93 0.14 2.53; H17 5.90 1.20 2.83; C18 7.18 -0.03 1.65; H19 8.02 0.52 2.13; H20 7.50 -1.13 1.79; C21 6.04 -0.76 3.77; H22 5.19 -0.63 4.46; H23 6.97 -0.54 4.31; H24 6.06 -1.82 3.45; Co(s) 1.13 0.88 0.01; Co(s) -0.12 -1.32 0.01; Co(s) -1.30 0.86 0.05; Co(s) 2.39 -1.35 0.07; Co(s) 4.87 -1.32 0.10; Co(s) 3.68 0.89 0.08; Co(s) 7.38 -1.32 0.00; Co(s) 6.20 0.87 -0.01; Co(s) 8.60 0.87 0.02"}, "doubts": ["Some of these results are doubtful; see the notes after them."], "notes_on_the_results": {"doubts": ["It changes the cell's moment by -1.6 μB in rev-vdW-DF2, but by +1.0 in r²SCAN+rVV10, so their magnetic states may differ."]}, "run_times": ["a search for a fragment's poses with the learned potential PET-MAD (124 atoms): 915 s on 16 vCPUs (AMD EPYC).", "relaxations with a learned potential, and not DFT (124 atoms): 14 s on one shared H100.", "rev-vdW-DF2 relaxation of a slab, 5 runs (100 to 124 atoms): 225 to 1,271 s each on 16 vCPUs (AMD EPYC, Intel Xeon).", "rev-vdW-DF2 single point on a slab, with a search for lower electronic states, 4 runs (100 to 124 atoms): 552 to 1,515 s each on 16 vCPUs (Intel Xeon).", "r²SCAN+rVV10 single point on a slab, with a search for lower electronic states, 2 runs (100 to 124 atoms): 657 to 836 s each on 16 vCPUs (AMD EPYC, Intel Xeon).", "optB88-vdW single point on a slab, with a search for lower electronic states, 2 runs (100 to 124 atoms): 289 to 660 s each on 16 vCPUs (AMD EPYC, Intel Xeon).", "RPBE single point on a slab, with a search for lower electronic states, 2 runs (100 to 124 atoms): 297 to 900 s each on 16 vCPUs (AMD EPYC, Intel Xeon).", "rev-vdW-DF2 force constants of an adsorbate by finite differences in the DFT code, 4 runs (124 atoms): 1,890 to 2,745 s each on 16 vCPUs (AMD EPYC, Intel Xeon)."]}